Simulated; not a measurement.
{"formula": "Ti6NiRh", "space_group": "I4/mmm", "property": "magnetic ground state among collinear orders", "method": {"name": "r²SCAN", "program": "dft", "known_error": "On metals of V to Ni other than oxides and halides in our tests, it told rightly whether a magnet has a net moment or is an antiferromagnet in 82 of 96, made strong magnets' net moments 14% too large on average, and gave moments to 13 of 22 that have no magnetic order. Its competing phases and elements may have used any of our builds. Put on one zero, their energies agreed within 0.13 meV per atom in nine of ten, but about one magnetic run in fifty ended in another state."}, "values": {"magnetic_order": "none", "kind_of_order_is_decided_in_this_method": true, "net_moment_μB_per_formula_unit": 0.0}, "structure": {"cell": {"a": 4.298, "c": 13.396}, "sites": [["Ti", "4e", 0, 0, 0.2496], ["Ti", "8g", 0, 0.5, 0.1145], ["Ni", "2a", 0, 0, 0], ["Rh", "2b", 0, 0, 0.5]], "relaxed_in": "r²SCAN", "starting_structure": "a calculated one from the Alexandria database"}, "ground_state": {"method": "r²SCAN", "program": "dft", "energy_above_hull_meV_per_atom": 45}, "notes_on_the_results": {"notes": ["No lower state came from starting with parallel or opposed spins."]}}